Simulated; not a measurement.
{"formula": "UO2(IO3)2", "space_group": "P2_1/c", "property": "elastic stiffness", "method": {"name": "r²SCAN, from the stresses under strains of about 1% with the atoms relaxed, at 0 K", "program": "dft", "known_error": "In our tests of r²SCAN on semiconductors and insulators without moments, the bulk modulus was typically 6% from the measured one (167 crystals), and the shear modulus 4%, mostly too high (57)."}, "notes": ["The constants are the independent ones, in Voigt's notation, with x along a and y in the plane of a and b.", "The first three moduli are a polycrystal's, as Hill's means of Reuss's and Voigt's bounds, and they give the sound speeds and the Debye temperature. The hydrostatic bulk modulus is a single crystal's, in the limit of zero pressure. The minimum conductivity is Cahill's estimate of what vibrations alone would carry in the same solid fully disordered, at high temperature, and isn't the crystal's.", "An elastically stable crystal can still have unstable vibrations.", "The values leave out spin–orbit coupling.", "The remaining notes are on the crystal's structure and ground state.", "Where empty 5f levels set the gap, that in r²SCAN can be far narrower than a hybrid functional's, and we haven't tested it against measurement.", "With spin–orbit coupling a gap in r²SCAN is usually too narrow, so it needn't be nearer the real one than the gap without."], "caution": "Some of these results are doubtful; see the notes after them.", "structure": {"cell": {"a": 4.247, "b": 16.581, "c": 5.731, "beta": 117.58}, "sites": [["U", "2a", 0, 0, 0], ["I", "4e", 0.4011, 0.162, 0.7202], ["O", "4e", 0.1635, 0.6306, 0.7439], ["O", "4e", 0.1816, 0.0554, 0.3013], ["O", "4e", 0.4214, 0.0642, 0.8883], ["O", "4e", 0.4443, 0.7261, 0.4964]], "relaxed_in": "r²SCAN", "starting_structure": "a measured one from the Crystallography Open Database"}, "values": {"bulk_modulus_GPa": 27.1, "shear_modulus_GPa": 20.4, "young_modulus_GPa": 49.0, "poisson_ratio": 0.2, "elastically_stable": true, "elastic_constants_GPa": {"C11": 97.1, "C12": 7.3, "C13": 4.2, "C22": 62.4, "C23": 27.2, "C33": 30.6, "C44": 42.9, "C55": 9.4, "C66": 32.1, "C15": -3.9, "C25": -7.5, "C35": 0.0, "C46": -10.7}, "density_g_per_cm3": 5.75, "hydrostatic_bulk_modulus_GPa": 24.5, "bulk_modulus_bounds_GPa": [24.5, 29.7], "shear_modulus_bounds_GPa": [13.9, 27.0], "universal_anisotropy_index": 4.9, "bulk_over_shear_modulus": 1.33, "young_moduli_along_x_y_z_GPa": [94.9, 32.2, 17.4], "linear_compressibilities_along_x_y_z_per_TPa": [9.07, 3.32, 28.5], "longitudinal_sound_speed_km_per_s": 3.07, "transverse_sound_speed_km_per_s": 1.88, "mean_sound_speed_km_per_s": 2.08, "debye_temperature_K": 244, "minimum_lattice_thermal_conductivity_W_per_m_K": 0.59}, "measured": ["Measured on UO2(IO3)2 (phase not stated): density 5.2 g/cm³ (288 to 298 K).", "Measured on UO2(IO3)2 (orthorhombic): density 5.2 g/cm³."], "ground_state": {"method": "r²SCAN", "program": "dft", "energy_above_hull_meV_per_atom": 0, "magnetic_order": "none"}, "notes_on_the_results": {"notes": ["The crystal is so anisotropic that its polycrystal's shear modulus, and what follows from that, is only a rough guide."]}, "run_times": {"this_property": ["r²SCAN relaxation in a fixed cell for the elastic constants, 9 runs (22 atoms, 48 k-points): from 19 s (4 steps) to 38 s (8 steps) on 16 vCPUs (AMD EPYC), summing to 4.7 min."]}}